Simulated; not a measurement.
{"formula": "PbTiO4", "space_group": "I4_1md", "property": "Seebeck coefficient against doping and temperature", "of": {"carriers": "electrons"}, "method": {"name": "Boltzmann equation at a constant relaxation time, on HSE06's bands with spin–orbit coupling", "program": "The DFT code and BoltzTraP2 26.3.1", "known_error": "In our only tests with gaps over 1 eV in r²SCAN, on three oxides and TiCoSb, whose gaps reach 2.2 eV, it fell short of all 14 measured coefficients, typically by a third. Our tests had bands that were fitted to HSE06's levels at fewer k-points."}, "notes": ["Each mass is that of one parabolic band with as many electrons and the same conductivity or Seebeck coefficient.", "The values without an axis are for grains of all orientations side by side.", "While one sign of carrier conducts, the coefficient depends on how the relaxation time changes with energy, and not on its length. The second set of values has scattering in proportion to the density of states, which in doped crystals missed measurements by more, nearly always falling short, and sometimes had the wrong sign.", "Doping only moves the Fermi level in the static crystal's bands, which is crude at 10²¹ per cm³. Phonon drag and polarons are left out, and whether the crystal can be so doped or so heated isn't calculated.", "The remaining notes are on the crystal's structure and ground state.", "The gap in r²SCAN is typically 20 to 30% too narrow, by our tests."], "structure": {"cell": {"a": 6.745, "c": 6.41}, "sites": [["Pb", "4a", 0, 0, 0], ["Ti", "4a", 0, 0, 0.4947], ["O", "8b", 0, 0.3021, 0.5214], ["O", "8b", 0, 0.3105, 0.9758]], "relaxed_in": "r²SCAN", "starting_structure": "a calculated one from the Alexandria database"}, "values": {"net_doping_per_cm3": [1e+18, 1e+19, 1e+20, 1e+21], "seebeck_coefficient_microvolt_per_K": {"300 K": [-359, -178, -89, -32], "600 K": [-496, -306, -162, -65], "900 K": [-588, -393, -221, -97]}, "seebeck_coefficient_with_scattering_by_density_of_states_microvolt_per_K": {"300 K": [-300, -117, -8, -7], "600 K": [-393, -200, -55, -13], "900 K": [-465, -270, -104, -23]}, "seebeck_coefficient_by_axis_microvolt_per_K": {"a": {"300 K": [-354, -171, -86, -30], "600 K": [-487, -297, -158, -61], "900 K": [-580, -386, -216, -90]}, "c": {"300 K": [-366, -186, -92, -34], "600 K": [-505, -314, -165, -69], "900 K": [-595, -400, -225, -103]}}, "conductivity_over_relaxation_time_1e18_per_ohm_m_s": {"300 K": [0.079, 0.76, 6.0, 43], "600 K": [0.067, 0.65, 5.7, 42], "900 K": [0.057, 0.56, 5.2, 40]}, "conductivity_over_relaxation_time_by_axis_1e18_per_ohm_m_s": {"a": {"300 K": [0.064, 0.61, 4.2, 30], "600 K": [0.05, 0.49, 4.0, 29], "900 K": [0.042, 0.41, 3.7, 27]}, "c": {"300 K": [0.11, 1.1, 9.4, 70], "600 K": [0.099, 0.97, 8.9, 68], "900 K": [0.088, 0.87, 8.2, 66]}}, "fermi_level_above_the_conduction_band_bottom_eV": {"300 K": [-0.04, 0.03, 0.17, 0.43], "600 K": [-0.15, -0.03, 0.13, 0.42], "900 K": [-0.3, -0.12, 0.09, 0.4]}, "conductivity_mass_in_electron_masses": {"300 K": [0.35, 0.37, 0.47, 0.65], "600 K": [0.42, 0.43, 0.5, 0.67], "900 K": [0.49, 0.5, 0.54, 0.7]}, "seebeck_mass_in_electron_masses": {"300 K": [0.35, 0.37, 0.68, 1.1], "600 K": [0.51, 0.53, 0.73, 1.1], "900 K": [0.69, 0.71, 0.82, 1.2]}, "highest_power_factor_over_relaxation_time_1e10_W_per_m_K2_s": {"300 K": 5.7, "600 K": 19, "900 K": 38}, "doping_at_that_power_factor_per_cm3": {"300 K": 2e+20, "600 K": 4e+20, "900 K": 1e+21}, "seebeck_coefficient_at_that_power_factor_microvolt_per_K": {"300 K": -67, "600 K": -98, "900 K": -97}, "with_a_coefficient_of_at_least_100_microvolt_per_K": {"highest_power_factor_over_relaxation_time_1e10_W_per_m_K2_s": {"300 K": 3.6, "600 K": 19, "900 K": 38}, "doping_at_that_power_factor_per_cm3": {"300 K": 5e+19, "600 K": 4e+20, "900 K": 9e+20}, "seebeck_coefficient_at_that_power_factor_microvolt_per_K": {"300 K": -100, "600 K": -101, "900 K": -100}}, "gap_of_these_bands_eV": 2.55}, "ground_state": {"method": "r²SCAN", "program": "dft", "energy_above_hull_meV_per_atom": 75, "magnetic_order": "none"}, "notes_on_the_results": {"notes": ["HSE06's levels were calculated at every k-point. A rough fit to them, from r²SCAN's bands, served only to choose the first of those k-points.", "The bands have a gap of 2.55 eV, against a gap of 1.54 eV in r²SCAN with spin–orbit coupling.", "Within 0.3 eV of their bottom, the conduction bands have minima at Γ (one valley) and at Γ (one valley, 0.14 eV higher).", "The sums count the calculated bands' states within 1.2 eV of the band edges, with BoltzTraP2's limit on the Fermi function's argument (fd._FD_XMAX) set to 60. For the second set, our script finds the mean squared velocity at each energy in bins of 0.005 meV, on up to eight randomly shifted k-meshes.", "BoltzTraP2 interpolated the bands from 79 k-points that symmetry leaves distinct, and misses further points near the edges by about 1 meV. As a check, the sums were repeated with those further points in the interpolation, with other random shifts. That changes the given tables of Seebeck coefficients and conductivities by 2% or less, with a coefficient's size taken as at least 86 μV/K and at most 500.", "The highest power factor is sought among the dopings of 10¹⁷ to 10²¹ per cm³ that give the coefficient the carriers' own sign, and leave the Fermi level within 0.5 eV of the gap. At 900 K it is still rising at one of those limits. At 300, 600 and 900 K its coefficient is under 100 μV/K in size, so the carriers' own conduction of heat would leave a poor thermoelectric."]}, "run_times": {"this_property": ["r²SCAN+SOC single point with band energies, 4 runs (12 atoms, 4×4×4 k-mesh): from 6 s (bands at 16 k-points) to 11 s (bands at 59 k-points) on 16 vCPUs (AMD EPYC), summing to 31 s.", "r²SCAN+SOC single point with band energies (12 atoms, 4×4×4 k-mesh, bands at 6 k-points): 19 s on 4 vCPUs (Intel Xeon).", "Gaussian-process model of a hybrid's correction to the bands, 5 runs: 2 to 4 s each on 4 vCPUs (AMD EPYC), summing to 14 s.", "HSE06+SOC single point with band energies, 4 runs (12 atoms, 3×3×3 k-mesh, light settings): from 64 s to 2.1 min (both of those: bands at 16 k-points) on 16 vCPUs, summing to 5.7 min.", "HSE06+SOC single point with band energies, 2 runs (12 atoms, 3×3×3 k-mesh, light settings): 2.3 min (bands at 4 k-points) and 19 min (bands at 119 k-points) on 16 vCPUs (Intel Xeon).", "BoltzTraP2, band interpolation and Boltzmann transport, 2 runs (12 atoms, 24 bands): 37 s (79 irreducible k-points) and 48 s (107 irreducible k-points) on 4 vCPUs (AMD EPYC).", "BoltzTraP2, band interpolation and search for valleys (12 atoms, 24 bands, 79 irreducible k-points): 3 s on 4 vCPUs (AMD EPYC).", "Together these used 7.5 vCPU-hours."]}}